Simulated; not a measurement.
{"step": "MoO2Br2* → MoO2Br* + Br*", "covered_by": "Mo*, 24 in the cell, or 17.7 a nm²", "face": "Mo₃Si(110)", "about": "Part of a network of reactions for the thermal atomic layer deposition of Mo3Si on itself. The slab was cut from the crystal at rev-vdW-DF2's lattice (a = 4.891 Å), and is 6.7 Å thick, with its lowest 44% of atoms held and Si outermost. In rev-vdW-DF2 it had the lowest surface energy of 15 endings of 5 low-index faces that aren't polar, each in its smallest cell, at chemical potentials midway between those of the film's equilibria with its two neighbouring solids. In rev-vdW-DF2's tests of this slab with Cl, CO and an adatom, a finer k-mesh than the energies' moved an energy of adsorption by up to 0.008 eV (0.5%), a wider cell (where the site was the same) by 0.005 eV (0.3%), and more held layers by 0.05 eV (3.1%), where the percentages are of those energies' mean size.", "method": "Plane-wave PAW DFT in our DFT code. rev-vdW-DF2 made the structures and vibrations, from starts that learned potentials proposed, and r²SCAN+rVV10, optB88-vdW and RPBE are single points on those structures. optB88-vdW is close kin to rev-vdW-DF2, so their agreement shows little. RPBE has no dispersion, so it binds large fragments too weakly, to the slab and to each other. A star marks what is adsorbed. Energies are electronic, with no zero-point energy unless they say so. PET-MAD ran with D3 dispersion. The slab is Mo48Si24, with its lowest 32 atoms held, in a cell of 1.35 nm² by 25 Å, with a dipole correction. Its k-mesh is 2×2 shifted for structures and 3×3 shifted for energies, which are extrapolated from a Gaussian smearing of 0.2 eV. Each energy had a search for lower electronic states. rev-vdW-DF2's also tested for a magnet, and the other methods have spin only where it found one. In a bond or a structure the slab's atoms are marked (s) and the layer's (l), and z is from the slab's highest atom under the layer alone. Atoms count as bonded within 1.22 times the sum of their covalent radii plus 0.1 Å, and hollows of different stacking aren't told apart. Wavenumbers are with the slab held still, so by the reduced mass the stretch of a bond to one of its atoms is too low, by up to about half where that atom is much the lighter. The layer is held still too, so the stretch of a heavy atom's bond to one of its light atoms can be several times too low. The layer serves as the surface. Its atoms stay near their places in the lowest arrangement found in which all touch the slab, and none of the slab's moves by over about 1.8 Å. Each energy is taken against that layer alone. Whatever the equation names is added to the whole layer. Whether such a layer would form, or last at a process's temperature, isn't tested here. Each reactant and product is at its lowest found, in a cell of its own with the whole layer.", "the_layer_alone_in_rev-vdW-DF2": {"copies_by_their_bonds": {"Mo to 3 Mo and 3 Si": 8, "Mo to 2 Mo and 2 Si": 8, "Mo to 1 Si": 8}, "contacts_of_bonding_length_between_copies": {"Mo–Mo": 80}}, "search": "The learned potential PET-MAD began 18 scans and 40 guesses with the bonds half made, and refined the lowest. DFT tried 2 of its lowest paths, and a lower one may exist. Moves between sites are taken to be faster than the step.", "known_errors": ["Against 15 barriers of small molecules on Ru, Rh, Ir and NiAl, derived from measurements (three are those of functionals that match molecular beams, one of them RPBE), the mean absolute error was 0.41 eV (46% of the mean size) in rev-vdW-DF2, 0.50 (55%) in r²SCAN+rVV10, 0.35 (39%) in optB88-vdW and 0.16 (18%) in RPBE. On average rev-vdW-DF2 put the 7 from the gas 0.56 eV (77%) too low, the 5 splittings on the surface 0.29 eV (31%) too low and the 3 recombinations 0.28 eV (22%) too high. In rev-vdW-DF2, 29 differences between them of over 0.2 eV (0.87 on average) were 58% off, and 86% had the right sign. So rev-vdW-DF2 missed our pass mark (0.2 eV and 25%, with differences under 50% off and 85% right in sign). RPBE met it. Trends between faces are barely tested. No measured case had a halogen, a precursor or a large ligand, or was on Mo or a silicide.", "In all 26 whole reactions that were checked against tabulated enthalpies (of metal halides, carbonyls and RuO₄), all four methods put the way from the gaseous precursor to the film too far uphill, by a mean 1.6 to 1.9 eV a molecule (47% to 57% of the mean size). Their spread doesn't show this error, and how it's shared among the steps is unknown.", "That check is of clean faces. Among spectators only two values were checked, water's binding among O on Ru and CO's barrier to burning among O on Rh (with 0.44 of a layer, against the measured 0.5), and the mean absolute error was 0.18 eV (20% of the mean size) in rev-vdW-DF2, 0.33 (37%) in r²SCAN+rVV10, 0.18 (21%) in optB88-vdW and 0.27 (30%) in RPBE. These are too few for a pass.", "A lower arrangement may exist. A fragment that is no step's reactant has seldom had such a start.", "Of 161 random states and tops on covered faces, a search twice as long from another seed found one lower by over 0.1 eV for 29 (18%), by 1.12 eV at most, and only a higher one for 25. It found one for 1 of the 2 that had none.", "In 14 random cases with no spin in the narrower cells, VASP's r²SCAN+rVV10 gave the saddles' heights over their two ends within 0.008 eV of this program's on average (1.0% of their mean size), and 0.04 eV at worst."], "outcome": "The top is a saddle that was converged on DFT's forces, with a negative curvature along its mode. DFT relaxations from its two sides gave the structures before and after it. Those could stop at 0.05 eV/Å, so either may be a shelf and no true minimum.", "top_above_the_reactants_eV": {"covered": {"rev-vdW-DF2": 0.06, "r²SCAN+rVV10": 0.06, "optB88-vdW": 0.04, "RPBE": 0.01, "range": "0.05 eV, of values near zero (0.02 eV without RPBE)"}}, "top_above_the_free_molecule_eV": {"covered": {"rev-vdW-DF2": -7.48, "r²SCAN+rVV10": -8.24, "optB88-vdW": -7.44, "RPBE": -5.7, "range": "2.54 eV, 35% of their mean size (0.80 eV without RPBE)", "signs": "agree"}, "clean": {"rev-vdW-DF2": -2.88, "r²SCAN+rVV10": -3.05, "optB88-vdW": -2.86, "RPBE": -1.06}}, "rise_of_the_top_from_the_clean_face_eV": {"rev-vdW-DF2": -4.6, "r²SCAN+rVV10": -5.18, "optB88-vdW": -4.58, "RPBE": -4.64, "range": "0.60 eV, 13% of their mean size (0.60 eV without RPBE)", "signs": "agree"}, "rates": {"about": "By transition-state theory, at kT/h over the highest in free energy of the top and the two sides, with no tunnelling, diffusion or count of equivalent paths. Where two fragments meet, a constant is per site, and is to be multiplied by both coverages. The adsorbate's atoms vibrate harmonically on a rigid slab, with imaginary modes and those under 50 cm⁻¹ raised to that, which understates the entropy of what is loosely bound. They leave out the layer's own vibrations and the entropy of its arrangements. The products apart have no energy here, so no rise to them is counted.", "°C": [200, 300, 400], "forward": {"rev-vdW-DF2_zero_point_change_to_the_top_eV": -0.01, "rev-vdW-DF2_prefactor_over_the_top_at_300_°C_per_s": "2.3e+12", "log10_rate_constant_per_s": {"rev-vdW-DF2": [11.8, 11.9, 12.0], "r²SCAN+rVV10": [11.8, 11.9, 12.0], "optB88-vdW": [12.0, 12.1, 12.1], "RPBE": [12.3, 12.3, 12.3], "range": [0.5, 0.4, 0.3], "range_without_RPBE": [0.2, 0.2, 0.1]}}, "from_the_gas": {"about": "Of an ideal gas that is trapped at every collision, and then either leaves or takes this step, on 15 sites a nm².", "collisions_per_site_and_s_at_10_Pa": [4800.0, 4300.0, 4000.0], "log10_chance_per_collision": {"rev-vdW-DF2": [0.0, 0.0, 0.0], "r²SCAN+rVV10": [0.0, 0.0, 0.0], "optB88-vdW": [0.0, 0.0, 0.0], "RPBE": [0.0, 0.0, 0.0], "range": [0.0, 0.0, 0.0], "range_without_RPBE": [0.0, 0.0, 0.0]}}}, "in_rev-vdW-DF2": {"apart": {"MoO2Br2*": "Mo to 6 Mo; Br to 1 Mo (×2); O to 3 Mo; O to 1 Mo"}, "along_the_path": {"before": {"eV_against_the_top_on_the_structures_mesh": -0.06, "parting_Mo1–Br2_Å": 2.75, "bonded": "Mo to 6 Mo; Br to 1 Mo (×2); O to 3 Mo; O to 1 Mo"}, "top": {"eV_against_the_top_on_the_structures_mesh": 0.0, "parting_Mo1–Br2_Å": 3.18, "bonded": "Mo to 6 Mo; Br to 1 Mo (×2); O to 3 Mo; O to 1 Mo"}, "after": {"eV_against_the_top_on_the_structures_mesh": -1.18, "parting_Mo1–Br2_Å": 4.62, "bonded": "Mo to 6 Mo; Br to 2 Mo; Br to 1 Mo; O to 3 Mo; O to 2 Mo"}}, "at_the_top": {"bonds_to_the_slab_Å": {"Mo1–Mo(l)": [2.68, 2.71, 2.79, 2.85, 2.86, 2.93], "Br2–Mo(l)": [2.47], "Br3–Mo(l)": [2.54], "O4–Mo(l)": [2.11, 2.13, 2.13], "O5–Mo(l)": [1.86]}, "own_bonds_Å": {"Mo1–Br3": 2.74, "Mo1–O4": 2.14, "Mo1–O5": 1.98}, "bader_charge_e": -2.18, "bader_charges_e": {"Mo1": 0.91, "Br2": -0.5, "Br3": -0.48, "O4": -1.12, "O5": -0.99}, "work_function_eV": {"the_layer_alone": 4.19, "with_it": 4.81}, "wavenumbers_cm-1": "46i 47 54 73 120 163 173 184 199 225 313 375 403 474 613", "structure_Å": "Mo1 0.00 0.00 3.55; Br2 1.97 -1.98 5.08; Br3 -1.83 1.32 5.10; O4 1.23 1.73 3.32; O5 -1.05 -1.53 4.23; Mo(l) 1.84 -1.88 2.61; Mo(l) -2.29 1.11 2.61; Mo(l) 2.03 0.65 1.66; Mo(l) 0.00 2.15 1.65; Mo(l) -0.51 -0.73 1.02; Mo(l) -1.58 -2.29 2.61; Mo(l) 2.54 3.21 2.54"}}, "doubts": ["Some of these results are doubtful; see the notes after them."], "notes_on_the_results": {"doubts": ["On PET-MAD 95 of 112 starts of MoO2Br2* broke up, so it may split as it lands. Its state is only the lowest that stayed whole."]}, "run_times": ["a search for a fragment's layers with the learned potential PET-MAD (100 atoms): 3,486 s on 16 vCPUs (AMD EPYC).", "anneals by molecular dynamics, and relaxations with a learned potential, and not DFT (96 atoms): 92 s on one shared H100.", "relaxations with a learned potential, and not DFT (96 atoms): 1 s on one shared H100.", "rev-vdW-DF2 relaxation of a slab in our DFT code, 5 runs (96 atoms): 84 to 279 s each on 16 vCPUs (AMD EPYC, Intel Xeon).", "rev-vdW-DF2 single point on a slab in our DFT code, with a search for lower electronic states, 4 runs (96 to 101 atoms): 31 to 1,556 s each on 16 vCPUs (AMD EPYC, Intel Xeon).", "a search for a fragment's poses with the learned potential PET-MAD (101 atoms): 1,632 s on 16 vCPUs (Intel Xeon).", "a search for a step's saddles with the learned potential PET-MAD (101 atoms): 1,194 s on 16 vCPUs (Intel Xeon).", "rev-vdW-DF2 search for a saddle and its ends in our DFT code, with the learned potential PET-MAD choosing the steps (101 atoms): 1,555 s on 16 vCPUs (Intel Xeon).", "r²SCAN+rVV10 single point on a slab in our DFT code, with a search for lower electronic states, 2 runs (96 to 101 atoms): 244 to 254 s each on 16 vCPUs (AMD EPYC).", "optB88-vdW single point on a slab in our DFT code, with a search for lower electronic states, 2 runs (96 to 101 atoms): 90 to 159 s each on 16 vCPUs (Intel Xeon).", "RPBE single point on a slab in our DFT code, with a search for lower electronic states, 2 runs (96 to 101 atoms): 78 to 129 s each on 16 vCPUs (Intel Xeon).", "rev-vdW-DF2 force constants of an adsorbate by finite differences in our DFT code (101 atoms): 1,343 s on 16 vCPUs (Intel Xeon)."]}